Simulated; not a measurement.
{"formula": "LaAlO3", "space_group": "R-3c", "property": "the elastic constants, and the bulk, shear and Young's moduli", "method": {"name": "small strains, starting from the crystal as relaxed in r²SCAN", "program": "VASP 6.6.1", "run_in": "r²SCAN", "as_run": ["VASP strained the relaxed crystal, in r²SCAN."], "in_general": "The cell is strained slightly along each independent direction, its atoms are relaxed, and the elastic constants are read from the stresses, in the ground state's own method and magnetic order. The moduli are Hill's means for a dense polycrystal at 0 K. They say how a perfect crystal gives at first, and nothing of when it yields or breaks. Our DFT code, VASP or ABINIT gives the forces and stresses, and our own scripts fit the constants to them. Outside our DFT code they also relax the atoms, and they correct VASP's stress for its cutoff."}, "notes": ["VASP strained the relaxed crystal, in r²SCAN."], "structure": {"cell": {"a": 5.366, "c": 13.105}, "sites": [["La", "6a", 0, 0, 0.25], ["Al", "6b", 0, 0, 0], ["O", "18e", 0.4702, 0, 0.25]], "relaxed_in": "r²SCAN", "starting_structure": "a measured one from the Crystallography Open Database"}, "values": {"bulk_modulus_in_GPa": 202, "shear_modulus_in_GPa": 112, "Young's_modulus_in_GPa": 285}, "notes_on_the_results": {"notes": ["Elastic constants in GPa (atoms relaxed under strains of about 1%, x along a and y in the plane of a and b): C₁₁ = 361, C₁₂ = 140, C₁₃ = 102, C₃₃ = 409, C₄₄ = 123, C₁₄ = 52.1.", "A polycrystal, by Hill's mean: bulk modulus 202 GPa, shear modulus 112 GPa, Young's modulus 285 GPa, Poisson's ratio 0.27."]}, "run_times": {"this_calculation": ["The learned potential PET-OMat, finite-difference Hessian to precondition DFT's relaxation, 5 runs (10 atoms): 11 to 14 s each on 4 vCPUs (AMD EPYC), summing to 67 s.", "VASP, r²SCAN relaxation in a fixed cell for the elastic constants, 5 runs (10 atoms, 6×6×6 k-mesh): from 1.9 min (2 steps) to 54 min (16 steps) on 16 vCPUs (AMD EPYC), summing to 2.0 h.", "Together these used 32 vCPU-hours."]}}